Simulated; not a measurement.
{"formula": "HfCu2", "space_group": "P6/mmm", "property": "plasma frequency and Fermi velocity", "method": {"name": "r²SCAN", "program": "The DFT code and BoltzTraP2 26.3.1", "known_error": "In our tests on 28 metals, its plasma frequencies missed the measured ones by 13% in the median and were mostly too high, most of all in the magnets Fe and FeSn, at 1.7 and 2.6 times the measured."}, "notes": ["BoltzTraP2 interpolated the bands from 360 irreducible k-points. The sums over the Fermi surface are at 300 K, without spin–orbit coupling. The plasma frequency is Drude's, unscreened. All electrons are taken to have one mean free path λ, which isn't calculated. Correlations that make electrons heavier are left out."], "values": {"plasma_frequency_eV": 4.56, "rms_fermi_velocity_1e5_m_per_s": 5.38, "resistivity_times_mean_free_path_1e-16_ohm_m2": 13.4, "lowest_plasma_frequency_eV": 4.39, "highest_plasma_frequency_eV": 4.89, "resistivity_times_mean_free_path_along_best_axis_1e-16_ohm_m2": 11.7, "resistivity_times_mean_free_path_along_worst_axis_1e-16_ohm_m2": 14.4}, "structure": {"cell": {"a": 4.233, "c": 2.859}, "sites": [["Hf", "1a", 0, 0, 0], ["Cu", "2d", "1/3", "2/3", 0.5]], "relaxed_in": "r²SCAN", "starting_structure": "a calculated one from the Alexandria database"}, "ground_state": {"method": "r²SCAN", "program": "dft", "energy_above_hull_meV_per_atom": 42, "magnetic_order": "none"}, "notes_on_the_results": {"notes": ["The plasma frequency is 4.39 eV in the ab plane and 4.89 along c, with a root mean square of 4.56. On their own k-mesh, these sums have 0.41 states per eV and atom at the Fermi level.", "The resistivity times λ is 14.4 × 10⁻¹⁶ Ω m² in the ab plane and 11.7 along c, with a harmonic mean of 13.4."]}, "run_times": {"this_property": ["r²SCAN single point with band energies, 3 runs (3 atoms, 1,134 k-points): from 8 s (bands at 144 k-points) to 10 s (bands at 320 k-points) on 4 vCPUs, summing to 27 s.", "BoltzTraP2, band interpolation and Boltzmann transport, 2 runs (3 atoms, 4 bands): 10 s (144 irreducible k-points) and 12 s (360 irreducible k-points) on 4 vCPUs (AMD EPYC).", "Together these used 3.3 vCPU-minutes."]}}